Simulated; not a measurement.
{"material": "amorphous InGaZnO₄", "defect": "Al in place of In", "method": "These results are calculated by density functional theory, in the hybrid HSE06 unless a key names another functional. The film is modelled by 6 periodic cells, with no surface, which were chosen from 8 for a low energy and a wide gap. First the learned potential PET-MAD-S 1.6 quenched them from the melt at about 60 K/ps, with springs to keep hot anions from pairing. r²SCAN then aged each by keeping whichever of over 100 local disturbances lowered it, and r²SCAN+rVV10 relaxed it to zero stress. Plain r²SCAN then relaxed its atoms once more. Each site is a random In atom of a cell. The film only relaxes about the defect, and isn't melted or annealed with it, so an impurity that was there during growth may be bonded otherwise. Our plane-wave PAW DFT code relaxed each charge at fixed volume and spin, first in r²SCAN (500 eV) from distorted starts and from the neighbouring charges' structures, and then in HSE06 (450 eV) from the best of those, at the k-point (¼, ¼, ¼), with Γ too for the band edges. Spin–orbit coupling and zero-point motion are left out. Charged cells have Kumagai and Oba's correction, and vertical levels that of Gake et al., both in our own code, with the film's dielectric constants from perturbation theory in r²SCAN, at Γ in one to three of its cells.", "known_error": "In our tests, mostly on vacancies, H and main-group guests in oxides and nitrides, a site's thermodynamic level in HSE06 moved by 0.05 eV in VASP at the same structures (root mean square), by 0.2 in a cell four times as large, and by 0.2 with 60% more starts, which moved a mean of six sites by 0.1. Most hardly moved, and a few by 1 eV or more. Those starts moved HSE06's vertical levels by 0.4 eV, and formation energies in both HSE06 and r²SCAN by 0.2, apart from two sites in Si₃N₄. Where we compared them, HSE06's gaps of such cells lay from about 1.5 eV under measured ones (SiO₂ and AlN) to about 1 over (Nb₂O₅), so whether a level near an edge is in a real film's gap isn't settled.", "check_against_measurements": "In HSE06, eleven vertical levels in amorphous oxides were 0.9 eV from measured absorption, photoemission and detrapping energies (root mean square), which misses our bar of 0.6, though an absorption also has the attraction that these leave out. The error in a change was 1.2 eV, against 2.1 for predicting none. HSE06's thermodynamic levels in two silicate glasses failed against redox potentials in melts: under 80% of pairs were in order, and changes were worse than predicting none. A melt compensates each charge and these cells don't, and the errors follow the defect's charge, by about 1 eV for each unit.", "definitions": "A level is the Fermi level at which two relaxed charges are equal in energy, whatever barrier lies between them. A vertical level keeps the atoms of its first charge, and has no attraction between electron and hole. Each method's edges are its own highest filled and lowest empty levels of the same cell with nothing added. They can be tail states, and they and the film's own traps can lie on the miscoordinated atoms that a fast quench leaves. U is the level at which a charge gains an electron less that at which it loses one. It is given only at sites where every carrier is on or beside the defect, and the spin on the Al changes in both steps with no bond between anions made or broken, so its mean needn't be the difference of the mean levels. A carrier counts as spread if under about half of it lies in a sphere of 15 atoms' volume. So small a cell can't hold a shallow, hydrogen-like state. A state with no unpaired electron is spin-restricted. Each method has its own state of each charge, which is the lowest that it found, except that one with a spread carrier has to be 0.7 eV lower to count, and one with a carrier trapped elsewhere 0.5 eV. Charges that weren't tried can be lower, as the film itself can trap further carriers. A bond is any contact within 0.45 Å of the covalent radii's sum that no third atom bridges at over 80°. Formation energies have the Fermi level at the method's own valence edge, and exchange atoms with fcc Al and tetragonal In. They leave out what the glass itself gained, where undoing the defect shows a gain. If the Al held all the change, its formal valence would be the charge plus 3. An atom's spin or share is that in its Voronoi cell.", "charges_tried": ["+1", "0", "−1"], "site": "1 of 6", "place_angstrom": [2.45, 4.02, 5.53], "bonds_of_the_In_that_was_there_in_r2scan": "O at 2.13, O at 2.17, O at 2.17, O at 2.18, O at 2.18, O at 2.34 Å", "the_host_cells_atoms_by_number_of_bonds_in_r2scan": {"Ga": {"4": 6, "5": 8, "6": 1}, "In": {"5": 6, "6": 9}, "O": {"2": 1, "3": 20, "4": 38, "5": 1}, "Zn": {"4": 11, "5": 3, "6": 1}}, "structure_before_relaxing_made_from_the_r2scan_host": {"lattice_angstrom": [[10.942, -0.154, -0.306], [-0.154, 10.827, 0.158], [-0.302, 0.157, 10.75]], "positions_angstrom": {"Ga1": [3.92, 10.62, 8.98], "Ga2": [4.67, 2.75, 1.48], "Ga3": [8.18, 0.43, 5.32], "Ga4": [5.01, 9.77, 6.33], "Ga5": [0.41, 10.18, 9.8], "Ga6": [4.98, 7.7, 8.51], "Ga7": [7.88, 6.59, 10.1], "Ga8": [2.89, 10.76, 1.01], "Ga9": [5.82, 5.01, 3.67], "Ga10": [0.45, 5.38, 10.34], "Ga11": [8.26, 3.6, 6.56], "Ga12": [8.92, 6.56, 2.73], "Ga13": [6.26, 7.88, 3.9], "Ga14": [7.44, 6.81, 6.64], "Ga15": [8.37, 9.06, 1.46], "In16": [-0.2, 1.94, 5.29], "In17": [5.55, 2.37, 5.08], "In18": [5.66, 10.84, 2.97], "In19": [5.35, 5.43, 0.11], "In20": [1.69, 7.91, 7.05], "In21": [1.86, 0.28, 6.72], "In22": [2.35, 1.67, 3.27], "In23": [3.07, 6.03, 2.58], "In24": [0.12, 4.09, 2.6], "In25": [2.75, 7.51, -0.29], "In26": [0.57, 8.9, 2.4], "In27": [7.82, 9.44, 8.82], "In28": [8.68, 3.73, 10.2], "In29": [10.15, 1.23, 0.97], "O30": [9.84, 9.07, 9.24], "O31": [10.08, 5.34, 3.38], "O32": [4.79, 6.64, 4.02], "O33": [7.09, 9.92, 10.76], "O34": [3.82, 6.34, 9.24], "O35": [3.52, 3.52, 7.54], "O36": [9.29, 3.31, 8.1], "O37": [1.39, 9.42, 11.23], "O38": [9.79, 8.13, 3.26], "O39": [4.58, 4.26, 5.17], "O40": [9.6, 5.67, 9.81], "O41": [1.33, 4.12, 9.21], "O42": [6.87, 3.57, 4.03], "O43": [8.33, 0.29, 7.45], "O44": [0.33, 1.56, 7.42], "O45": [2.93, 1.9, 1.26], "O46": [1.66, 6.07, 0.93], "O47": [4.3, 7.04, 1.15], "O48": [4.81, 9.42, 4.46], "O49": [6.53, 3.07, 7.01], "O50": [3.78, 11.0, 7.17], "O51": [2.11, 4.25, 3.4], "O52": [8.77, 2.26, 5.42], "O53": [2.21, -0.34, 2.62], "O54": [9.93, 10.03, 1.48], "O55": [2.04, 1.89, 5.3], "O56": [8.43, 5.36, 6.09], "O57": [6.29, 0.52, 5.81], "O58": [7.02, 4.96, 10.36], "O59": [2.82, 0.84, 9.75], "O60": [5.72, 6.28, 7.21], "O61": [6.14, 7.41, 10.08], "O62": [4.22, 3.69, 10.53], "O63": [6.76, 8.94, 2.45], "O64": [2.45, 5.96, 6.43], "O65": [1.06, 6.87, 9.0], "O66": [7.18, 8.17, 5.47], "O67": [4.83, 4.52, 2.15], "O68": [5.95, 9.24, 7.88], "O69": [6.26, 1.79, 1.43], "O70": [7.18, 6.3, 3.23], "O71": [4.48, 1.68, 3.42], "O72": [1.47, 9.47, 5.53], "O73": [0.13, 1.08, 10.25], "O74": [8.47, 7.42, 11.72], "O75": [7.66, 0.65, 3.5], "O76": [-0.36, 7.47, 6.56], "O77": [9.75, 10.63, 5.23], "O78": [3.97, 8.96, 9.68], "O79": [1.44, 9.65, 8.36], "O80": [11.18, 1.84, 2.84], "O81": [5.44, 1.08, 9.13], "O82": [4.58, 10.18, 1.33], "O83": [0.31, 4.06, 5.92], "O84": [2.0, 7.68, 3.3], "O85": [8.15, 7.33, 8.29], "O86": [9.11, 3.06, 1.6], "O87": [3.84, 8.24, 6.88], "O88": [8.72, 1.49, -0.64], "O89": [0.32, 3.55, 0.58], "Zn90": [0.23, 3.51, 7.78], "Zn91": [1.79, 2.4, -0.31], "Zn92": [9.68, 1.3, 8.42], "Zn93": [5.19, 4.44, 7.19], "Zn94": [7.72, 2.47, 2.73], "Zn95": [6.65, 0.99, 10.67], "Zn96": [2.66, 5.19, 8.29], "Zn97": [6.65, 1.21, 7.69], "Zn98": [10.31, 8.85, 5.02], "Zn99": [5.57, 8.6, 0.63], "Zn100": [10.29, 5.62, 5.32], "Zn101": [4.0, 2.49, 9.1], "Zn102": [2.89, 9.17, 4.14], "Zn103": [4.2, 6.64, 5.83], "Zn104": [10.15, 7.34, 8.29], "Al105": [2.45, 4.02, 5.53]}}, "gap_in_hse06_ev": 2.77, "gap_in_r2scan_ev": 1.57, "levels": [{"charges": "+1/0", "above_valence_edge_in_hse06_ev": 1.07, "below_conduction_edge_in_hse06_ev": 1.7, "above_valence_edge_in_r2scan_ev": 0.29, "notes_on_hse06": ["Here a carrier lies mainly on the film's atoms beyond the defect's first neighbours at charge +1, in a trap that the film has anyway or that the defect made."]}, {"charges": "0/−1", "above_valence_edge_in_hse06_ev": null, "below_conduction_edge_in_hse06_ev": null, "notes_on_hse06": ["Here there is no value, as a carrier is spread over the cell at charge −1."]}], "states_in_hse06": [{"charge": "+1", "unpaired_electrons": 1, "carriers": "some trapped elsewhere in the film", "lowest_of_the_charges_tried_at_fermi_levels": "below 1.07 eV", "formation_energy_in_r2scan_ev": -3.35, "correction_included_in_hse06_ev": -0.02, "bonds_of_the_added_Al": "O at 1.82, O at 1.83, O at 1.84, O at 1.91, O at 2.08 Å", "atoms_with_most_spin": [{"atom": "O35", "spin": 0.56, "from_the_added_atom_angstrom": 3.1, "bonds": "Zn at 1.93, Zn at 1.99, Zn at 2.00 Å"}, {"atom": "O39", "spin": 0.36, "from_the_added_atom_angstrom": 1.8, "bonds": "Al at 1.83, In at 2.06, Zn at 2.28 Å"}], "unpaired_electrons_tried_in_either_method": [1], "starts": {"HSE06": 3, "r²SCAN": 12}, "largest_force_ev_per_angstrom": 0.016, "relaxed_positions_of_atoms_that_moved_over_0.15_angstrom": {"Ga9": [5.98, 5.08, 3.49], "In17": [5.32, 2.46, 5.28], "O30": [9.85, 9.2, 9.14], "O32": [4.87, 6.47, 4.14], "O35": [4.01, 3.69, 7.88], "O39": [3.96, 3.97, 5.63], "O40": [9.52, 5.58, 9.93], "O42": [6.67, 3.58, 4.14], "O51": [2.04, 4.38, 3.58], "O55": [2.0, 2.06, 5.33], "O58": [6.89, 4.84, 9.9], "O64": [2.33, 5.78, 6.36], "O87": [3.86, 8.07, 6.84], "Zn93": [5.82, 4.47, 8.19], "Zn101": [4.03, 2.36, 9.28], "Zn103": [4.25, 6.2, 5.98], "Zn104": [10.19, 7.5, 8.21], "Al105": [2.16, 4.14, 5.38]}}, {"charge": "0", "unpaired_electrons": 0, "lowest_of_the_charges_tried_at_fermi_levels": "above 1.07 eV", "formation_energy_in_r2scan_ev": -3.07, "bonds_of_the_added_Al": "O at 1.82, O at 1.82, O at 1.88, O at 1.91, O at 2.09 Å", "unpaired_electrons_tried_in_either_method": [0], "starts": {"HSE06": 1, "r²SCAN": 8}, "largest_force_ev_per_angstrom": 0.023, "relaxed_positions_of_atoms_that_moved_over_0.15_angstrom": {"In17": [5.23, 2.56, 5.35], "O30": [9.83, 9.23, 9.13], "O35": [4.08, 3.5, 7.81], "O39": [4.02, 4.2, 5.16], "O40": [9.52, 5.59, 9.91], "O42": [6.67, 3.58, 4.17], "O51": [1.94, 4.42, 3.5], "O55": [2.07, 2.1, 5.32], "O58": [6.89, 4.84, 9.89], "O64": [2.34, 5.74, 6.39], "O87": [3.86, 8.06, 6.84], "Zn93": [5.77, 4.42, 8.19], "Zn94": [7.68, 2.5, 2.89], "Zn96": [2.84, 4.94, 8.18], "Zn101": [4.05, 2.37, 9.31], "Zn103": [4.25, 6.17, 5.95], "Zn104": [10.17, 7.53, 8.19], "Al105": [2.21, 4.19, 5.29]}}, {"charge": "−1", "unpaired_electrons": 1, "carriers": "some spread over the cell", "bonds_of_the_added_Al": "O at 1.82, O at 1.83, O at 1.89, O at 1.91, O at 2.05 Å", "atoms_with_most_spin": [{"atom": "In26", "spin": 0.03, "from_the_added_atom_angstrom": 5.8, "bonds": "O at 2.08, O at 2.13, O at 2.17, O at 2.19, O at 2.23 Å"}], "unpaired_electrons_tried_in_either_method": [1], "starts": {"HSE06": 2, "r²SCAN": 13}, "largest_force_ev_per_angstrom": 0.011, "relaxed_positions_of_atoms_that_moved_over_0.15_angstrom": {"In17": [5.22, 2.56, 5.37], "O30": [9.84, 9.21, 9.14], "O35": [4.09, 3.5, 7.79], "O39": [4.05, 4.22, 5.14], "O42": [6.67, 3.57, 4.18], "O51": [1.94, 4.42, 3.5], "O55": [2.1, 2.13, 5.33], "O58": [6.89, 4.84, 9.89], "O64": [2.35, 5.73, 6.39], "O87": [3.86, 8.06, 6.84], "Zn93": [5.77, 4.42, 8.2], "Zn94": [7.68, 2.51, 2.89], "Zn96": [2.85, 4.94, 8.17], "Zn101": [4.05, 2.37, 9.3], "Zn103": [4.25, 6.19, 5.95], "Zn104": [10.17, 7.51, 8.2], "Al105": [2.22, 4.18, 5.29]}}]}